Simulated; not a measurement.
{"material": "Y₃Si₅ on InAlAs₂(001)", "family": "semiconductors under one contact", "design": {"semiconductor": "InAlAs2", "face": "(001)", "contact": "Y3Si5"}, "name": "Y₃Si₅ on InAlAs₂(001)", "semiconductor": "InAlAs2", "semiconductor_face": "(001)", "contact": "Y3Si5", "contact_structure": "AlB₂ type with ordered vacancies", "contact_space_group": "P-62m", "spin": "none, so any magnetic order is left out", "terminating_element": null, "segregated_element": null, "method": "Periodic cells of alternating semiconductor and contact, each with two interfaces and its own orientation of the contact, which takes the strain. The learned potential PET-MAD chose each cell's endings and arrangement. Our DFT code then relaxed all but the semiconductor's middle in r²SCAN (PAW, 480 eV). A barrier joins r²SCAN's Fermi level to the bulk's HSE06 band edges through the electrostatic potential in that middle, with spin–orbit coupling in the valence edge. It and the interface energy are means of the cell's two interfaces. The interface energy is against the bulk semiconductor and the strained contact, whose strain energy is the learned potential's, at the chemical potentials given, which are in the middle of any range that is left free, and against the pure element for any added atoms. That with no reservoir has each cell at the potentials that favour it least, of those that the two crystals allow with the difference between the two mixed elements held as given. A relaxation has settled once its forces are under 0.12 eV/Å and the next step promises under 0.03 eV, or once they are under 0.35 eV/Å and two steps have gained under 0.03 eV.", "check_against_measurements": {"summary": "The calculated electron barriers were compared with 84 published values, for cleanly laid metals and a few silicides on 16 semiconductors, and their difference between two semiconductors under one contact was 0.42 eV off (root mean square), or 0.38 eV without two partly finished cases. Diamond, SiC, GaN and ZnO were then set aside, as their barriers had been 0.6 to 1.2 eV off in separate checks of changing the contact, and on the other eleven it was 0.30 eV off, against 0.58 eV for predicting none, with barriers that were 0.16 eV too low on average, and nearly 0.4 eV on ZnS, ZnTe and CdTe. The difference between two contacts on one III–V crystal was worse than predicting none, and so was that between two nitrides or other such compounds on Si or Ge. On Ge, counting a later comparison, six of the seven contacts that were calculated under 0.35 eV measure 0.49 to 0.60. The ordered alloys, InAs, GaSb, AlSb, AlP, BP, BAs, BeTe, CdSe, the polar faces of CdS, compound contacts on any of these but Si and Ge, hole barriers, interface energies and the effect of changing the face are unchecked.", "properties": {"electron barrier": {"bar": "missed, with an error in a change of 0.42 eV, against a bar of 0.40 and 1.50 for predicting no change, once two partly finished cases are counted", "least_change_taken_as_resolved": "0.45 eV"}}, "failed": {"a barrier's change between two contacts on one III–V crystal": "an error in a change of 0.22 eV, against a bar of 0.40 and 0.17 for predicting no change", "a barrier's change between two nitrides or other such compounds on Si or Ge": "an error in a change of 0.36 eV, against a bar of 0.40 and 0.26 for predicting no change"}}, "notes": ["with one cell, the barrier is that of the arrangement found, and another search could give a different one", "arsenic's chemical potential is against its layers as r²SCAN relaxed them, which lie much further apart than in grey arsenic", "every interface is clean and at 0 K; the search lets the outer 3 to 4 Å of each crystal mix, which for a reactive metal can take up most or all of the contact, as that may be only 11 Å thick", "the search is short and can miss the lowest arrangement, and the barriers have no image lowering or band bending", "the k-mesh is shifted to leave out the zone's centre, so states at a band's very edge aren't sampled; a negative barrier means that the Fermi level lies in the band, and its size is rough", "VASP supplied the band edges' small steps from the k-mesh to the true extrema, and the spin–orbit shift", "the two mixed elements' chemical potentials differ as the energies of formation of InAs and AlAs do, or as nearly as the contact allows", "InAlAs₂ is an ordered crystal, which stands for the alloy with equal parts"], "caution": "Some of these results are doubtful; see the notes after them.", "electron_barrier_eV": 0.72, "hole_barrier_eV": 0.64, "hse06_band_gap_eV": 1.36, "interface_energy_J_per_m2": 0.24, "interface_energy_with_no_reservoir_J_per_m2": 0.86, "values_are": "means over the cells", "cells_without_a_result": 0, "barrier_standard_error_eV": 0.14, "barrier_standard_error_is": "from the 0.14 eV by which such a contact's cells usually scatter", "chemical_potentials_against_the_elements_eV": {"In": -0.37, "Al": -0.85, "As": -0.37, "Y": -0.96, "Si": -0.58}, "cells": [{"contact_face": "(10-10)", "contact_strains_percent": [-0.2, -6.1], "area_angstrom2": 103.6, "formula": "Al24As54In24Si50Y36", "electron_barrier_eV": 0.72, "hole_barrier_eV": 0.64, "interface_energy_J_per_m2": 0.24, "rough_electron_barriers_at_the_semiconductors_upper_and_lower_faces_from_the_field_in_its_middle_eV": [0.63, 0.81], "k_mesh": [4, 2, 1], "largest_force_eV_per_angstrom": 0.129, "relaxation_settled": true, "thickest_mixed_layer_angstrom": 0.0, "contact_atoms": 86, "contact_atoms_over_3.6_angstrom_from_the_semiconductors": 62, "structure_from_the_learned_potential": {"lattice_angstrom": [[8.311, 0.0, 0.0], [0.0, 12.467, 0.0], [-0.67, 3.734, 41.927]], "species": ["Si", "Si", "Si", "Si", "Si", "Si", "Si", "Y", "Y", "Si", "Y", "Y", "Si", "Y", "Y", "Y", "Y", "As", "As", "As", "As", "As", "As", "In", "In", "In", "In", "In", "In", "As", "As", "As", "As", "As", "As", "Al", "Al", "Al", "Al", "Al", "Al", "As", "As", "As", "As", "As", "As", "In", "In", "In", "In", "In", "In", "As", "As", "As", "As", "As", "As", "Al", "Al", "Al", "Al", "Al", "Al", "As", "As", "As", "As", "As", "As", "In", "In", "In", "In", "In", "In", "As", "As", "As", "As", "As", "As", "Al", "Al", "Al", "Al", "Al", "Al", "As", "As", "As", "As", "As", "As", "In", "In", "In", "In", "In", "In", "As", "As", "As", "As", "As", "As", "Al", "Al", "Al", "Al", "Al", "Al", "As", "As", "As", "As", "As", "As", "Si", "Y", "Y", "Y", "Y", "Si", "Si", "Si", "Si", "Si", "Si", "Si", "Si", "Y", "Y", "Y", "Y", "Y", "Y", "Y", "Y", "Si", "Si", "Si", "Si", "Si", "Si", "Si", "Si", "Y", "Y", "Y", "Y", "Si", "Si", "Si", "Si", "Si", "Si", "Si", "Si", "Si", "Si", "Si", "Si", "Y", "Y", "Y", "Y", "Y", "Y", "Y", "Y", "Si", "Si", "Si", "Si", "Si", "Si", "Si", "Si", "Y", "Y", "Y", "Y", "Si", "Si", "Si", "Si"], "cartesian_positions_angstrom": [[6.231, 4.823, -15.718], [2.076, 4.789, -15.396], [6.232, 10.936, -15.118], [2.077, 10.933, -15.145], [6.232, 2.48, -15.092], [2.076, 8.637, -14.994], [2.076, 2.441, -14.971], [8.298, 0.42, -15.016], [4.167, 0.42, -15.015], [6.232, 8.662, -14.793], [4.236, 6.608, -14.667], [8.228, 6.607, -14.668], [2.075, 5.388, -13.122], [4.051, 10.009, -13.026], [0.101, 10.01, -13.026], [8.271, 3.266, -13.027], [4.192, 3.265, -13.024], [6.23, 5.23, -12.757], [2.084, 7.717, -12.372], [8.345, 0.456, -12.139], [4.129, 0.452, -12.139], [6.233, 8.82, -11.69], [2.075, 4.057, -11.22], [2.081, 10.382, -10.406], [6.24, 6.515, -10.385], [2.083, 1.383, -10.438], [6.24, 1.002, -10.355], [2.084, 6.421, -9.966], [6.239, 10.634, -9.821], [4.187, 2.016, -8.749], [8.289, 2.016, -8.745], [4.275, 6.269, -8.597], [8.204, 6.272, -8.597], [4.006, 10.413, -8.508], [0.16, 10.414, -8.506], [0.029, 0.062, -7.228], [8.299, 4.09, -7.335], [8.308, 8.321, -7.215], [4.136, 0.061, -7.231], [4.172, 4.087, -7.335], [4.166, 8.321, -7.217], [6.237, 0.001, -5.91], [6.236, 4.138, -5.939], [6.236, 8.325, -5.879], [2.083, 0.025, -5.868], [2.08, 4.15, -5.962], [2.082, 8.294, -5.886], [6.233, 10.389, -4.298], [6.233, 2.078, -4.298], [6.233, 6.233, -4.298], [2.078, 10.389, -4.298], [2.078, 2.078, -4.298], [2.078, 6.233, -4.298], [0.0, 10.389, -2.695], [0.0, 2.078, -2.695], [0.0, 6.233, -2.695], [4.156, 10.389, -2.695], [4.156, 2.078, -2.695], [4.156, 6.233, -2.695], [0.0, 0.0, -1.348], [8.311, 4.156, -1.348], [8.311, 8.311, -1.348], [4.156, 0.0, -1.348], [4.156, 4.156, -1.348], [4.156, 8.311, -1.348], [6.233, 0.0, 0.0], [6.233, 4.156, 0.0], [6.233, 8.311, 0.0], [2.078, 0.0, 0.0], [2.078, 4.156, 0.0], [2.078, 8.311, 0.0], [6.233, 10.389, 1.603], [6.233, 2.078, 1.603], [6.233, 6.233, 1.603], [2.078, 10.389, 1.603], [2.078, 2.078, 1.603], [2.078, 6.233, 1.603], [0.0, 10.389, 3.206], [0.0, 2.078, 3.206], [0.0, 6.233, 3.206], [4.156, 10.389, 3.206], [4.156, 2.078, 3.206], [4.156, 6.233, 3.206], [0.0, 0.0, 4.554], [8.311, 4.156, 4.554], [8.311, 8.311, 4.554], [4.156, 0.0, 4.554], [4.156, 4.156, 4.554], [4.156, 8.311, 4.554], [6.23, 0.057, 5.906], [6.242, 4.158, 5.907], [6.231, 8.242, 5.906], [2.073, 0.045, 5.912], [2.085, 4.15, 5.906], [2.074, 8.255, 5.911], [6.046, 10.382, 7.372], [1.876, 10.383, 7.404], [2.167, 6.182, 7.565], [6.32, 6.18, 7.579], [2.15, 2.119, 7.566], [6.304, 2.131, 7.564], [3.952, 10.381, 8.958], [8.076, 10.373, 8.976], [4.262, 6.139, 9.226], [0.124, 6.133, 9.224], [0.096, 2.162, 9.211], [4.251, 2.166, 9.212], [3.974, 8.348, 10.314], [7.98, 8.317, 10.313], [7.937, 12.439, 10.288], [3.973, 12.424, 10.295], [0.533, 4.141, 10.81], [4.704, 4.144, 10.82], [1.734, 8.436, 11.693], [1.705, 12.39, 11.638], [5.914, 8.393, 11.806], [5.899, 12.331, 11.801], [2.814, 4.126, 12.347], [6.972, 4.136, 12.356], [1.799, 10.458, 13.153], [7.701, 1.308, 13.28], [3.572, 1.198, 13.322], [7.714, 6.949, 13.288], [3.578, 6.996, 13.296], [5.594, 8.426, 15.04], [1.45, 8.403, 15.004], [1.401, 2.202, 15.177], [5.559, 2.185, 15.168], [1.428, 12.353, 15.108], [5.594, 12.336, 15.207], [5.55, 6.11, 15.275], [1.4, 6.091, 15.288], [7.682, 10.388, 15.25], [3.453, 4.155, 15.413], [7.609, 4.161, 15.44], [3.506, 10.402, 15.46], [7.636, 7.284, 17.111], [7.637, 1.05, 17.118], [3.487, 7.288, 17.122], [3.482, 1.052, 17.128], [1.388, 9.288, 17.235], [1.399, 3.081, 17.346], [5.586, 9.302, 17.275], [5.551, 3.076, 17.336], [1.396, 11.586, 17.43], [1.408, 5.394, 17.621], [5.573, 11.614, 17.556], [5.561, 5.393, 17.606], [7.643, 10.299, 19.178], [7.629, 4.028, 19.206], [3.48, 10.293, 19.181], [3.487, 4.03, 19.205], [1.406, 7.829, 19.177], [1.406, 1.542, 19.216], [5.569, 7.848, 19.192], [5.565, 1.545, 19.217], [1.406, 11.632, 20.831], [1.405, 5.39, 20.744], [5.563, 11.627, 20.818], [5.56, 5.393, 20.787], [1.403, 9.32, 21.1], [1.404, 3.061, 21.124], [5.562, 9.31, 21.132], [5.558, 3.057, 21.14], [7.64, 1.072, 21.289], [7.642, 7.315, 21.226], [3.481, 1.07, 21.284], [3.48, 7.316, 21.225], [7.633, 10.41, 22.979], [7.636, 4.182, 22.927], [3.491, 10.41, 22.976], [3.487, 4.182, 22.927], [1.405, 12.405, 23.132], [1.404, 6.167, 23.023], [5.56, 12.433, 23.097], [5.56, 6.212, 23.051], [1.409, 2.278, 23.459], [1.409, 8.479, 23.357], [5.564, 2.298, 23.502], [5.564, 8.528, 23.551], [7.624, 0.88, 25.09], [7.682, 7.115, 24.975], [3.5, 0.88, 25.089], [3.442, 7.116, 24.975], [1.41, 10.843, 25.087], [1.41, 4.73, 24.971], [5.563, 11.05, 25.081], [5.564, 4.732, 24.941]]}, "structure_relaxed_in_r2scan": {"lattice_angstrom": [[8.311, 0.0, 0.0], [0.0, 12.467, 0.0], [-0.671, 3.845, 41.94]], "species": ["Si", "Si", "Si", "Si", "Si", "Si", "Si", "Y", "Y", "Si", "Y", "Y", "Si", "Y", "Y", "Y", "Y", "As", "As", "As", "As", "As", "As", "In", "In", "In", "In", "In", "In", "As", "As", "As", "As", "As", "As", "Al", "Al", "Al", "Al", "Al", "Al", "As", "As", "As", "As", "As", "As", "In", "In", "In", "In", "In", "In", "As", "As", "As", "As", "As", "As", "Al", "Al", "Al", "Al", "Al", "Al", "As", "As", "As", "As", "As", "As", "In", "In", "In", "In", "In", "In", "As", "As", "As", "As", "As", "As", "Al", "Al", "Al", "Al", "Al", "Al", "As", "As", "As", "As", "As", "As", "In", "In", "In", "In", "In", "In", "As", "As", "As", "As", "As", "As", "Al", "Al", "Al", "Al", "Al", "Al", "As", "As", "As", "As", "As", "As", "Si", "Y", "Y", "Y", "Y", "Si", "Si", "Si", "Si", "Si", "Si", "Si", "Si", "Y", "Y", "Y", "Y", "Y", "Y", "Y", "Y", "Si", "Si", "Si", "Si", "Si", "Si", "Si", "Si", "Y", "Y", "Y", "Y", "Si", "Si", "Si", "Si", "Si", "Si", "Si", "Si", "Si", "Si", "Si", "Si", "Y", "Y", "Y", "Y", "Y", "Y", "Y", "Y", "Si", "Si", "Si", "Si", "Si", "Si", "Si", "Si", "Y", "Y", "Y", "Y", "Si", "Si", "Si", "Si"], "cartesian_positions_angstrom": [[6.234, 5.099, -16.331], [2.08, 4.746, -15.524], [6.232, 10.822, -15.036], [2.076, 10.875, -15.129], [6.232, 2.524, -15.05], [2.078, 8.549, -14.959], [2.076, 2.379, -14.914], [8.263, 0.366, -14.925], [4.202, 0.366, -14.925], [6.233, 8.55, -14.598], [4.221, 6.507, -14.726], [8.245, 6.506, -14.727], [2.075, 5.303, -13.209], [4.01, 9.918, -13.001], [0.146, 9.918, -12.999], [8.276, 3.162, -12.907], [4.188, 3.162, -12.909], [6.232, 5.135, -12.816], [2.078, 7.618, -12.426], [8.352, 0.342, -12.019], [4.113, 0.342, -12.019], [6.233, 8.757, -11.713], [2.078, 4.06, -11.21], [2.079, 10.401, -10.381], [6.234, 6.416, -10.454], [2.077, 1.433, -10.365], [6.232, 1.237, -10.392], [2.078, 6.439, -9.956], [6.234, 10.707, -9.958], [4.188, 2.036, -8.706], [8.278, 2.035, -8.706], [4.292, 6.266, -8.62], [8.175, 6.266, -8.62], [4.036, 10.441, -8.536], [0.12, 10.441, -8.537], [0.014, 0.064, -7.218], [8.292, 4.108, -7.317], [8.293, 8.334, -7.244], [4.141, 0.064, -7.218], [4.174, 4.108, -7.317], [4.174, 8.333, -7.244], [6.233, -0.002, -5.888], [6.233, 4.148, -5.92], [6.234, 8.327, -5.884], [2.078, 0.019, -5.863], [2.078, 4.156, -5.954], [2.078, 8.297, -5.906], [6.233, 10.389, -4.298], [6.233, 2.078, -4.298], [6.233, 6.233, -4.298], [2.078, 10.389, -4.298], [2.078, 2.078, -4.298], [2.078, 6.233, -4.298], [0.0, 10.389, -2.695], [0.0, 2.078, -2.695], [0.0, 6.233, -2.695], [4.156, 10.389, -2.695], [4.156, 2.078, -2.695], [4.156, 6.233, -2.695], [0.0, 0.0, -1.348], [8.311, 4.156, -1.348], [8.311, 8.311, -1.348], [4.156, 0.0, -1.348], [4.156, 4.156, -1.348], [4.156, 8.311, -1.348], [6.233, 0.0, 0.0], [6.233, 4.156, 0.0], [6.233, 8.311, 0.0], [2.078, 0.0, 0.0], [2.078, 4.156, 0.0], [2.078, 8.311, 0.0], [6.233, 10.389, 1.603], [6.233, 2.078, 1.603], [6.233, 6.233, 1.603], [2.078, 10.389, 1.603], [2.078, 2.078, 1.603], [2.078, 6.233, 1.603], [0.0, 10.389, 3.206], [0.0, 2.078, 3.206], [0.0, 6.233, 3.206], [4.156, 10.389, 3.206], [4.156, 2.078, 3.206], [4.156, 6.233, 3.206], [0.0, 0.0, 4.554], [8.311, 4.156, 4.554], [8.311, 8.311, 4.554], [4.156, 0.0, 4.554], [4.156, 4.156, 4.554], [4.156, 8.311, 4.554], [6.231, 0.052, 5.91], [6.239, 4.161, 5.899], [6.23, 8.242, 5.91], [2.074, 0.04, 5.917], [2.086, 4.154, 5.899], [2.075, 8.256, 5.918], [6.052, 10.378, 7.388], [1.883, 10.381, 7.423], [2.171, 6.177, 7.564], [6.316, 6.175, 7.578], [2.156, 2.124, 7.553], [6.304, 2.134, 7.552], [3.958, 10.384, 8.984], [8.083, 10.373, 9.0], [4.258, 6.123, 9.221], [0.119, 6.112, 9.201], [0.097, 2.177, 9.18], [4.251, 2.182, 9.193], [3.992, 8.33, 10.32], [7.998, 8.289, 10.309], [7.937, 12.469, 10.283], [3.983, 12.453, 10.299], [0.544, 4.129, 10.807], [4.721, 4.131, 10.831], [1.742, 8.426, 11.722], [1.699, 12.396, 11.652], [5.937, 8.382, 11.816], [5.904, 12.324, 11.8], [2.819, 4.112, 12.347], [6.98, 4.116, 12.352], [1.658, 10.471, 13.187], [7.727, 1.226, 13.32], [3.564, 1.152, 13.357], [7.742, 6.956, 13.297], [3.58, 6.963, 13.292], [5.58, 8.4, 15.119], [1.455, 8.389, 15.059], [1.401, 2.182, 15.223], [5.559, 2.174, 15.206], [1.433, 12.332, 15.18], [5.588, 12.318, 15.281], [5.553, 6.076, 15.309], [1.403, 6.074, 15.324], [7.668, 10.379, 15.262], [3.451, 4.142, 15.441], [7.618, 4.146, 15.441], [3.516, 10.397, 15.459], [7.637, 7.292, 17.131], [7.635, 1.051, 17.156], [3.488, 7.292, 17.152], [3.487, 1.055, 17.171], [1.398, 9.303, 17.246], [1.398, 3.099, 17.363], [5.585, 9.314, 17.304], [5.556, 3.1, 17.352], [1.401, 11.594, 17.494], [1.406, 5.4, 17.649], [5.565, 11.616, 17.62], [5.563, 5.405, 17.652], [7.66, 10.266, 19.194], [7.636, 4.012, 19.233], [3.464, 10.26, 19.204], [3.482, 4.013, 19.232], [1.402, 7.904, 19.206], [1.405, 1.597, 19.232], [5.566, 7.864, 19.205], [5.565, 1.621, 19.234], [1.407, 11.639, 20.789], [1.404, 5.379, 20.779], [5.563, 11.651, 20.756], [5.56, 5.393, 20.759], [1.405, 9.338, 21.148], [1.405, 3.065, 21.138], [5.566, 9.35, 21.085], [5.562, 3.078, 21.159], [7.642, 1.074, 21.306], [7.644, 7.319, 21.265], [3.48, 1.073, 21.302], [3.478, 7.319, 21.264], [7.606, 10.411, 23.026], [7.655, 4.182, 22.948], [3.515, 10.41, 23.021], [3.469, 4.182, 22.948], [1.405, 12.38, 23.104], [1.407, 6.177, 23.053], [5.561, 12.425, 23.058], [5.562, 6.127, 23.038], [1.407, 2.233, 23.402], [1.404, 8.496, 23.393], [5.562, 2.264, 23.438], [5.56, 8.399, 23.263], [7.635, 0.903, 25.121], [7.666, 7.102, 24.953], [3.488, 0.902, 25.12], [3.457, 7.102, 24.953], [1.406, 10.98, 25.083], [1.406, 4.795, 25.039], [5.561, 11.304, 25.156], [5.562, 4.813, 25.007]]}}], "notes_on_the_results": {"notes": ["in cell 1 the two interfaces together are rich in the semiconductor's anions, as the search could choose among a face's endings and add atoms; a real contact with fewer to draw on could have another barrier", "the search could add or remove atoms at the chemical potentials given, as if from a reservoir, and the interface energy includes what that gained; had the two crystals been their only source, with pure elements left over or the alloy's proportions shifted, the same cells would give 0.86 J/m², or less if those elements reacted in turn", "along (001) this ordered alloy is a stack of pure planes, and the search tried only three of each face's four endings, so which parent compound's layer meets the contact, and a surplus of up to a plane, may come from that limit or from only a slight preference"]}, "run_times": ["structure search with the learned potential PET-MAD (188 atoms): 960 s on 16 vCPUs (AMD EPYC).", "r²SCAN relaxation in our DFT code (188 atoms): 531 s on 16 vCPUs (AMD EPYC).", "r²SCAN single point in our DFT code (188 atoms): 317 s on 60 vCPUs (Intel Xeon)."]}